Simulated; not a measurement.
{"formula": "Tm2S3", "space_group": "Ia-3", "property": "refractive index and optical absorption", "method": {"name": "r²SCAN by independent particles, moved to HSE06's gap, without excitons, local fields, phonons or spin–orbit coupling", "program": "our DFT code", "known_error": "We have no test with 4f electrons held in the core, and in our tests on 54 other crystals with direct gaps over 1.2 eV, it missed the refractive index measured below the gap by 3% on average."}, "notes": ["The 4f electrons of Tm are held in the core, so every transition from or to them is missing, and the real crystal can absorb light below these onsets.", "The onsets share the error of HSE06's gap. In our tests on six semiconductors with 4f electrons in the core, HSE06's gap was narrower than the measured one, mostly an edge of absorption, by 0.35 eV on average and by up to 0.6.", "The remaining notes are on the crystal's structure and ground state.", "Tm is calculated as trivalent, with its 4f electrons held in the core, so their moment and levels are left out. Its PAW file is pslibrary's, regenerated with an added f projector that was set by agreement with VASP.", "Tm's empty 4f level may really lie below the conduction band, and narrow the gap.", "The gap in r²SCAN is usually too narrow, unless a real 4f level lies inside it."], "values": {"refractive_index_at_long_wavelengths": 2.33, "electronic_permittivity": 5.43, "refractive_index_at_589_nm": 2.44, "abbe_number": 16, "onset_of_direct_absorption_at_1_per_μm_eV": 3.89, "onset_above_band_gap_eV": 0.71, "onset_of_direct_absorption_at_10_per_μm_eV": 4.12, "direct_absorption_at_589_nm_per_μm": 0, "efficiency_of_an_ideal_solar_cell_0.5_μm_thick_by_direct_absorption_percent": 0.3}, "structure": {"cell": {"a": 12.488}, "sites": [["Tm", "8a", 0, 0, 0], ["Tm", "24d", 0.2981, 0, 0.25], ["S", "48e", 0.0892, 0.1434, 0.6335]], "relaxed_in": "r²SCAN", "starting_structure": "a measured one from the Crystallography Open Database"}, "ground_state": {"method": "r²SCAN", "program": "our DFT code", "energy_above_hull_meV_per_atom": 0, "magnetic_order_without_4f_moments": "none"}, "notes_on_the_results": {"notes": ["Every transition is moved up by 0.55 eV, which makes the least direct gap 3.19 eV, as in HSE06. That is also its band gap.", "The transition across r²SCAN's least direct gap, at Γ, is forbidden or nearly so: its Kane energy 2|p|²/m is under 0.01 eV. The first transition at that point whose mean Kane energy is 1 eV or more lies 0.73 eV higher.", "Direct absorption that is under 1 per μm, but can still matter in a thick piece, begins at the least direct gap of 3.19 eV.", "Up to 10 eV, the mean ε₂, smoothed by 0.1 eV, has peaks of 8.5 at 4.9 eV and 7.7 at 8.2 eV.", "Sunlight (AM1.5G) offers 1.1 mA/cm² above the band gap of 3.19 eV, of which a film 500 nm thick on a mirror, with no reflection at its front, absorbs 0.1. With only the radiative loss of a perfect absorber with that gap, a film's efficiency would be 0.3%."]}, "run_times": {"this_property": ["Our DFT code, HSE06 single point with band energies (40 atoms, 3×3×3 k-mesh, bands at 3 k-points): 5.8 min on 32 vCPUs (AMD EPYC).", "Our DFT code, r²SCAN single point with independent-particle optics, 2 runs (40 atoms, 3×3×3 k-mesh): 27 s (1 k-point for the optics, 159 empty bands) and 6.4 min (257 empty bands, k·p interpolation between the k-points) on 16 vCPUs (AMD EPYC).", "Together these used 4.9 vCPU-hours."]}}